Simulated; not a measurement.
{"formula": "MnV5O12", "space_group": "C2", "property": "relaxed structure and formation energy", "method": {"name": "r²SCAN", "program": "dft", "known_error": "On oxides and halides in our tests, it missed measured formation enthalpies by 0.07 eV per atom and volumes by 1% on average. Its competing phases and elements may have used any of our builds. Put on one zero, their energies agreed within 0.13 meV per atom in nine of ten, but about one magnetic run in fifty ended in another state."}, "notes": ["A learned potential took the relaxation's first steps, and DFT finished it. No distortion of lower symmetry was looked for, except any that an order of spins or orbitals brings, so the crystal may be unstable against one.", "The hull is built from a list of measured and predicted phases of these elements, in the same method. Most of those were relaxed by a learned potential and then loosely by DFT, which in a few left the potential's cell as it was.", "In our tests the cohesive energies of 22 transition metals missed by 0.4 eV per atom on average, and a compound carries its elements' errors in proportion.", "A label such as V1 counts that element's sites, in the structure's order.", "Our list of phases has no other structure of this formula, so none was compared.", "The relaxed crystal is itself among the listed phases, one from the Materials Project.", "r²SCAN can choose the wrong magnetic order, or give one to a crystal that really has none."], "caution": "Some of these results are doubtful; see the notes after them.", "values": {"formation_energy_eV_per_atom": -2.518, "energy_above_hull_meV_per_atom": 34, "cohesive_energy_eV_per_atom": 5.89, "band_gap_eV": 0.06, "gap_is_direct": false, "least_direct_gap_eV": 0.21, "density_g_per_cm3": 3.44, "volume_Å3_per_atom": 13.44, "magnetic_order": "ferromagnetic", "kind_of_order_is_decided_in_this_method": true, "net_moment_μB_per_formula_unit": 8.0, "dimensions_of_bonding": 3, "is_polar": true, "nearest_neighbours_Å": {"V–O": 1.65, "Mn–O": 2.03}, "neighbours": {"Mn": "6 O (2 at 2.03, 2 at 2.12 and 2 at 2.21 Å) [MnO₆ octahedron, angles 76 to 101°]", "V1": "6 O (2 at 1.96, 2 at 2.05 and 2 at 2.07 Å) [VO₆ octahedron, angles 80 to 96°]", "V2 and V3": "4 O at 1.65 to 1.77 Å [VO₄ tetrahedron, angles 105 to 115°]", "O1 and O2": "2 V (1 at 1.72 and 1 at 2.05 to 2.07 Å) and 1 Mn at 2.12 to 2.21 Å", "O3 and O5": "2 V at 1.76 to 1.77 Å (137 to 142° apart)", "O4": "2 V at 1.68 and 1.96 Å (154° apart)", "O6": "1 V at 1.65 Å and 1 Mn at 2.03 Å (V–O–Mn 147°)"}, "shortest_distances_of_other_pairs_Å": {"V–V": 3.28, "Mn–V": 3.28}, "lowest_mixture_of_other_formulas": [{"formula": "VO2", "space_group": "C2/m", "share_of_atoms": 0.5, "formation_energy_eV_per_atom": -2.638, "structure_is_from": "our own calculations"}, {"formula": "MnV2O6", "space_group": "C2/c", "share_of_atoms": 0.5, "formation_energy_eV_per_atom": -2.464, "structure_is_from": "the Materials Project"}], "energy_above_that_mixture_meV_per_atom": 34}, "structure": {"cell": {"a": 9.967, "b": 8.981, "c": 5.769, "beta": 110.43}, "sites": [["Mn", "2a", 0, -0.0029, 0], ["V", "2b", 0, 0.8225, 0.5], ["V", "4c", 0.2005, 0.4987, 0.4881], ["V", "4c", 0.2039, 0.3177, 0.9961], ["O", "4c", 0.1136, 0.836, 0.8716], ["O", "4c", 0.116, 0.9864, 0.403], ["O", "4c", 0.134, 0.4188, 0.1908], ["O", "4c", 0.1368, 0.6723, 0.4751], ["O", "4c", 0.1435, 0.3931, 0.6959], ["O", "4c", 0.1528, 0.1419, 0.9864]], "relaxed_in": "r²SCAN", "before_relaxation": {"source": "a calculated one from the Alexandria database", "space_group": "C2", "cell": {"a": 10.241, "b": 9.27, "c": 5.92, "beta": 110.6}, "sites": [["Mn", "2a", 0, 0, 0], ["V", "2b", 0, 0.8219, 0.5], ["V", "4c", 0.2009, 0.498, 0.4901], ["V", "4c", 0.2036, 0.3215, 0.9965], ["O", "4c", 0.1166, 0.8377, 0.8764], ["O", "4c", 0.1187, 0.9856, 0.4004], ["O", "4c", 0.1356, 0.4188, 0.1941], ["O", "4c", 0.1406, 0.6689, 0.4748], ["O", "4c", 0.1432, 0.3972, 0.6984], ["O", "4c", 0.1519, 0.149, 0.9837]]}}, "notes_on_the_results": {"notes": ["Through its 6 O, Mn shares edges with 2 V, and corners with 6 V. Through its 6 O, V1 shares edges with 2 Mn, and corners with 6 V (V–O–V 125 to 154°). Through its 4 O, V2 shares corners with 1 Mn and 4 V (V–O–V 125 to 154°). Through its 4 O, V3 shares corners with 2 Mn and 3 V (V–O–V 125 to 142°).", "The formation energy is relative to antiferromagnetic δ-Mn (lower in r²SCAN than its usual form), bcc V and O₂ molecules.", "The MnV₂O₆ in the mixture lies 4 meV per atom below a measured form, which is in space group C2/m (COD 2002874).", "The band gap is indirect, from Γ to a point near k = (0.48, 0, −0.46). Both edges of the gap belong to the majority spin. The least direct gap within one spin lies at a point near k = (0.09, 0, −0.21). Here k is in the reciprocal axes of the conventional cell.", "Without a U, the gap in r²SCAN of a compound with moments on an open d shell can be several times too narrow."]}, "run_times": {"relaxation_and_ground_state": ["The learned potential PET-OMat, first guess at the structure, which DFT may not use (18 atoms): 11 s on 4 vCPUs (Intel Xeon).", "r²SCAN single point (18 atoms, 36 k-points, spin-polarised): 22 s on 4 vCPUs (Intel Xeon).", "r²SCAN single point, 21 runs (spin-polarised): from 7 s (18 atoms, 120 k-points, light settings) to 2.9 min (36 atoms, 192 k-points) on 16 vCPUs, summing to 15 min.", "r²SCAN relaxation, 4 runs (spin-polarised): from 28 s (18 atoms, 168 k-points, 7 steps) to 1.9 min (36 atoms, 40 k-points, 6 steps) on 16 vCPUs, summing to 4.0 min.", "r²SCAN single point with band energies, 3 runs (18 atoms, 384 k-points, spin-polarised): from 25 s (bands at 27 k-points) to 2.2 min (bands at 266 k-points) on 16 vCPUs, summing to 3.9 min.", "Together these used 6.2 vCPU-hours."]}}